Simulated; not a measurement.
{"formula": "LaY3Sc4O12", "space_group": "Pm", "property": "band gap under pressure", "method": {"name": "r²SCAN, from cells of slightly less and more volume with the shape and atoms relaxed, at 0 K", "program": "dft", "known_error": "In our tests of r²SCAN on nine mostly stiff crystals without moments, the gap's dE/d ln V was on average 1.0 eV from the measured one and its dE/dP 7 meV per GPa, though a soft crystal's error per GPa can be many times that."}, "notes": ["The remaining notes are on the crystal's structure and ground state.", "The gap in r²SCAN is typically 20 to 30% too narrow, by our tests."], "structure": {"cell": {"a": 5.485, "b": 7.959, "c": 5.741, "beta": 90.03}, "sites": [["La", "1a", -0.0026, 0, -0.0031], ["Y", "1a", 0.4645, 0, 0.5071], ["Y", "1b", 0.5029, 0.5, 0.3874], ["Y", "1b", 0.9655, 0.5, 0.8802], ["Sc", "2c", 0.4833, 0.255, 0.9462], ["Sc", "2c", 0.9872, 0.2538, 0.4437], ["O", "1a", 0.5825, 0, 0.8931], ["O", "1a", 0.8588, 0, 0.4116], ["O", "1b", 0.115, 0.5, 0.5], ["O", "1b", 0.3539, 0.5, 0.0059], ["O", "2c", 0.1847, 0.1944, 0.7431], ["O", "2c", 0.3008, 0.1888, 0.2579], ["O", "2c", 0.6844, 0.3206, 0.645], ["O", "2c", 0.7941, 0.3178, 0.139]], "relaxed_in": "r²SCAN", "starting_structure": "a calculated one from the Materials Project"}, "values": {"gap_slope_with_pressure_meV_per_GPa": 9.2, "gap_slope_with_log_volume_eV": -1.59, "least_direct_gap_slope_with_log_volume_eV": -1.59, "hydrostatic_bulk_modulus_GPa": 174}, "ground_state": {"method": "r²SCAN", "program": "dft", "energy_above_hull_meV_per_atom": 20, "band_gap_eV": 4.84, "magnetic_order": "none"}, "notes_on_the_results": {"notes": ["With 2% less and more volume (steps of 0.02 in ln V), and the shape and atoms relaxed, the pressure changes by +3.63 and −3.32 GPa, which is a bulk modulus of 174 GPa. Each 1% of volume changes a by 0.31%, b by 0.44% and c by 0.25%, and the angles too.", "The r²SCAN gap changes by +31 meV when squeezed and by −33 meV when stretched, so dE/d ln V is −1.59 eV and dE/dP is 9.2 meV per GPa.", "The gap stays direct, so the least direct gap has nearly the same slope."]}, "run_times": {"this_property": ["r²SCAN relaxation in a fixed cell, 9 runs (20 atoms, 150 k-points): from 14 s (1 step) to 37 s (5 steps) on 16 vCPUs (AMD EPYC), summing to 4.1 min.", "r²SCAN single point with band energies, 3 runs (20 atoms, 36 k-points, bands at 56 k-points): 11 to 13 s each on 16 vCPUs (AMD EPYC), summing to 36 s.", "Together these used 75 vCPU-minutes."]}}